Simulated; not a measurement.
{"formula": "Ag4AlF7", "space_group": "C2/m", "property": "dielectric response", "method": {"name": "r²SCAN perturbation theory, at 0 K", "program": "dft", "known_error": "In our tests against measurements, in r²SCAN, electronic permittivities under 5, in transition metals' compounds, were typically 10% off (4 crystals)."}, "notes": ["In our tests on crystals that have gaps under 1.5 eV and no Pb or Bi, the electronic permittivity was up to 40% off.", "The indices and the reflectance, at normal incidence, hold well below the gap and above the vibrations, and the polarisability is by Clausius and Mossotti's relation. A single permittivity is a mean over directions, and the single index and the reflectance follow from the mean electronic permittivity. The principal indices are listed lowest first, and the birefringence is their spread.", "Tensors have x along a and y in the plane of a and b, and a Born tensor is that of the atom at its site's listed position, with a row for each direction of the field. An element's sites are numbered in the structure's order.", "The listed frequencies are harmonic, at Γ and transverse, with each degenerate set given once, and a negative one is imaginary. Stability away from Γ wasn't calculated.", "The remaining notes are on the crystal's structure and ground state.", "r²SCAN puts Cu's and Ag's filled d levels too high, so such a compound's gap is typically 1 to 2 eV too narrow, and can close."], "caution": "Some of these results are doubtful; see the notes after them.", "structure": {"cell": {"a": 16.901, "b": 3.755, "c": 5.454, "beta": 104.97}, "sites": [["Ag", "4i", 0.3061, 0, 0.817], ["Ag", "4i", 0.4108, 0, 0.4538], ["Al", "2a", 0, 0, 0], ["F", "2b", 0, 0.5, 0], ["F", "4i", 0.0581, 0, 0.7716], ["F", "4i", 0.0933, 0, 0.2485], ["F", "4i", 0.274, 0, 0.2447]], "relaxed_in": "r²SCAN", "starting_structure": "a calculated one from the Alexandria database"}, "values": {"static_permittivity": null, "electronic_permittivity": 3.02, "ionic_permittivity": null, "refractive_index": 1.74, "principal_refractive_indices": [1.713, 1.721, 1.777], "birefringence": 0.064, "reflectance_below_the_gap": 0.073, "electronic_polarisability_Å3_per_formula_unit": 16.1, "static_permittivity_tensor": null, "electronic_permittivity_tensor": [[3.14, 0, -0.05], [0, 2.94, 0], [-0.05, 0, 2.98]], "born_charges_e": [{"site": "Ag1", "mean": 1.35, "tensor": [[1.35, 0, -0.09], [0, 1.55, 0], [-0.11, 0, 1.14]]}, {"site": "Ag2", "mean": 1.36, "tensor": [[1.21, 0, 0.03], [0, 1.54, 0], [0.05, 0, 1.32]]}, {"site": "Al", "mean": 3.03, "tensor": [[2.94, 0, 0.07], [0, 2.97, 0], [0.01, 0, 3.19]]}, {"site": "F1", "mean": -1.22, "tensor": [[-0.89, 0, -0.07], [0, -1.73, 0], [-0.05, 0, -1.04]]}, {"site": "F2", "mean": -1.16, "tensor": [[-1.06, 0, 0.22], [0, -1.21, 0], [0.29, 0, -1.21]]}, {"site": "F3", "mean": -1.17, "tensor": [[-1.13, 0, -0.05], [0, -1.28, 0], [-0.12, 0, -1.11]]}, {"site": "F4", "mean": -1.27, "tensor": [[-1.38, 0, -0.11], [0, -1.22, 0], [-0.09, 0, -1.22]]}], "infrared_active_frequencies_cm-1": [-14, 23, 73, 83, 114, 139, 155, 202, 207, 233, 252, 306, 311, 363, 384, 510, 609, 647], "permittivity_that_each_adds": null, "other_optical_frequencies_cm-1": [37, 42, 50, 69, 79, 105, 117, 146, 210, 257, 279, 285, 329, 406, 535], "highest_polar_longitudinal_frequency_cm-1": 684}, "ground_state": {"method": "r²SCAN", "program": "dft", "energy_above_hull_meV_per_atom": 47, "magnetic_order": "none"}, "notes_on_the_results": {"notes": ["The least direct gap is only 1.10 eV in r²SCAN, whose gaps are usually too narrow, so the electronic permittivity and the figures that grow with it may be too large. In our tests r²SCAN's ε∞ was 7% above measurement in GaAs, but 29% in Cu₂O, whose band edge has d states.", "The static permittivity is too unsure to count as a result. A polar vibration, at 14i cm⁻¹, is too near zero to tell whether the crystal would distort, since for such a vibration a real frequency under 20 cm⁻¹ can't be told from an imaginary one. From the electrons and the real vibrations alone, the static permittivity would be 6.67 along b, and from 11.6 to 20.5 in the plane of a and c, with a mean of 12.9.", "The lowest optical vibration's kinetic energy is 75% Ag and 23% F, and the highest one's 58% Al and 42% F.", "By site, the lowest vibration's kinetic energy is 44% Ag1, 32% Ag2 and 14% F4.", "The structure's symmetry forbids piezoelectricity."]}, "run_times": {"this_property": ["r²SCAN DFPT Γ-point phonons, permittivity and Born charges with their ground state (12 atoms, 128 k-points, further k-points of its own for the field's response): 3.9 min on 4 vCPUs (Intel Xeon 6975P-C)."]}}